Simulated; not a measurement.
{"series": "The residual resistivity of aluminides with Mo on sites of Al, about 3 for each 100 of all the crystal's sites", "what_changes": "the host", "about": "These values are gathered from the members' own records, and the series may have further members that aren't given here. A pair of members is compared in the methods that have both. The methods disagree on it if two put it in opposite orders, each by more than any stated margin, and it's otherwise too close to tell if one is within that margin. Signs are counted likewise. A percentage is null where the mean size is within the margin. Agreement between methods doesn't show that they're right.", "quantities": [{"quantity": "the residual resistivity, in µΩ·cm", "methods_and_checks": ["The Kubo–Greenwood formula on plane-wave DFT in VASP, with our own extrapolation from an added scattering rate η to none, in three random supercells of about 200 sites, with their atoms at rest after relaxations by a learned potential and then PBEsol. The cells' scatter leaves a value unsure by several per cent or more, in all the methods alike, so close members' order is unsure. We didn't calculate whether a crystal would hold so much disorder. We compared about 680 of our results with about 3 defects for each 100 sites, in PBEsol, with the dilute limit by another method and program, which they needn't match exactly. In hosts with ample carriers, about 530 defects with no spin gave a median of 0.99 times that limit, with four fifths between 0.78 and 1.22 times, and all between 0.3 and 2.5. Another 70 weak scatterers, whose limit is under 5 µΩ·cm, gave 0.8 to 2.3 times, and 34 that were run with spin 0.2 to 1.9. In semimetals and other hosts with few carriers, 46 gave 0.1 to 3.3 times. That leaves out the cases that we call unresolved and ten whose guests lay in another place, and no larger amount was compared. The functionals share these errors, so their spread is no bound on them. This method narrowly passed its lab check on crystals. r²SCAN (or PBEsol, for three with moments) was off by a factor of 1.32 on average, where our limit for passing is 1.35, against the measured residual resistivities of 21 crystals with 2 to 26% of vacancies or solutes. It gave 0.6 to 1.3 times the measured value, but 3.5 times for one nitride whose perfect crystal is unstable. It put in the right order all ten pairs that differ only in amount, and whose measured values differ by over 20%. None had interstitials or exchanged atoms, and none was of NiAl, TiN, Ru, Mo, Rh or Ir."], "members": [{"member": "CuAl2 (θ phase), with 2.9 for each 100 of all its sites, which is 4% of its Al sites", "r²SCAN": 51.4, "PBEsol": 49.9, "LDA": 49.4}, {"member": "RuAl (CsCl type), with 2.8 for each 100 of all its sites, which is 6% of its Al sites", "r²SCAN": 15.0, "PBEsol": 14.9, "LDA": 14.9}], "agreement": {"margin": 2.0, "all methods": {"on_each_member's_sign": {"agree": 2, "disagree": 0}, "on_each_pair's_order": {"agree": 1, "disagree": 0}}, "PBEsol against r²SCAN": {"on_each_member's_sign": {"agree": 2, "disagree": 0}, "on_each_pair's_order": {"agree": 1, "disagree": 0}, "mean_difference": -0.8, "mean_absolute_difference_as_percent_of_the_mean_size": 2.4, "mean_absolute_difference_in_changes_between_members_as_percent_of_their_mean_size": 3.8}, "LDA against r²SCAN": {"on_each_member's_sign": {"agree": 2, "disagree": 0}, "on_each_pair's_order": {"agree": 1, "disagree": 0}, "mean_difference": -1.05, "mean_absolute_difference_as_percent_of_the_mean_size": 3.2, "mean_absolute_difference_in_changes_between_members_as_percent_of_their_mean_size": 5.2}}}]}